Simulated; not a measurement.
{"formula": "CuGa3Cr8Se16", "space_group": "P-4m2", "property": "magnetic ground state among collinear orders", "method": {"name": "r²SCAN", "program": "dft", "known_error": "On metals of V to Ni other than oxides and halides in our tests, it told rightly whether a magnet has a net moment or is an antiferromagnet in 82 of 96, made strong magnets' net moments 14% too large on average, and gave moments to 13 of 22 that have no magnetic order. Its competing phases and elements may have used any of our builds. Put on one zero, their energies agreed within 0.13 meV per atom in nine of ten, but about one magnetic run in fifty ended in another state."}, "notes": ["The moments are spins alone, and a site's is that within a sphere whose radius is about 0.4 of its atom's shortest bond.", "A label such as Ga1 counts that element's sites, in the structure's order.", "The polarisation is averaged over about 0.1 eV.", "Moments that are too large can reverse the polarisation's sign, as they do in iron.", "In our tests r²SCAN made most magnetic metals' net moments too large, a few by over half. A weak moment can be several times too large, and even a large one may not be real.", "Without a U, r²SCAN can turn an insulating sulfide or selenide with moments into a metal, as r²SCAN did GaV₄S₈ in our tests, though most such metals had no gap in HSE06 either."], "caution": "Some of these results are doubtful; see the notes after them.", "values": {"magnetic_order": "ferromagnetic", "kind_of_order_is_decided_in_this_method": true, "net_moment_μB_per_formula_unit": 25.37, "magnetisation_T": 0.5, "site_moments_μB": {"Cu": -0.09, "Ga1": 0.07, "Ga2": 0.04, "Cr1": 3.09, "Cr2": 3.01, "Se1": -0.08, "Se2": -0.12, "Se3": -0.07, "Se4": -0.07}, "spin_polarisation_at_fermi_level_percent": 77, "list_of_orders": [{"order": "parallel spins", "energy_meV_per_magnetic_atom": 0}, {"order": "spins opposed in none of the Cr2–Cr2 pairs at 3.63 Å, none of the Cr1–Cr2 pairs at 3.67 Å, none of the Cr1–Cr1 pairs at 3.74 Å, none at 3.79 Å and all of the Cr2–Cr2 pairs at 3.80 Å", "energy_meV_per_magnetic_atom": 15.2}, {"order": "spins opposed in none of the Cr2–Cr2 pairs at 3.63 Å, none of the Cr1–Cr2 pairs at 3.67 Å, none of the Cr1–Cr1 pairs at 3.74 Å, all at 3.79 Å and none of the Cr2–Cr2 pairs at 3.80 Å", "energy_meV_per_magnetic_atom": 25}, {"order": "spins opposed in all of the Cr2–Cr2 pairs at 3.63 Å, half of the Cr1–Cr2 pairs at 3.67 Å, none of the Cr1–Cr1 pairs at 3.74 Å, none at 3.79 Å and half of the Cr2–Cr2 pairs at 3.80 Å", "energy_meV_per_magnetic_atom": 42}]}, "structure": {"cell": {"a": 7.488, "c": 10.545}, "sites": [["Cu", "1a", 0, 0, 0], ["Ga", "1c", 0.5, 0.5, 0.5], ["Ga", "2g", 0, 0.5, 0.2478], ["Cr", "4j", 0.2503, 0, 0.3715], ["Cr", "4k", 0.2424, 0.5, 0.8742], ["Se", "4j", 0.2321, 0, 0.6164], ["Se", "4j", 0.2664, 0, 0.1324], ["Se", "4k", 0.2313, 0.5, 0.6333], ["Se", "4k", 0.2697, 0.5, 0.1157]], "relaxed_in": "r²SCAN", "starting_structure": "a calculated one from the Materials Project"}, "ground_state": {"method": "r²SCAN", "program": "dft", "energy_above_hull_meV_per_atom": 16}, "notes_on_the_results": {"notes": ["By their coarse meshes of k-points, the list's energies can be several meV off.", "This is the lowest state found from 20 collinear starts. The list's distances and energies, per Cr, are from rougher runs with fewer k-points, on the structure relaxed from parallel spins. With the two compared states relaxed and with the full k-points, the best other state of short period (spins opposed in none of the Cr2–Cr2 pairs at 3.63 Å, none of Cr1–Cr2 at 3.67 Å, 1/4 of Cr1–Cr1 at 3.74 Å, half at 3.79 Å and half of Cr2–Cr2 at 3.80 Å) lies 32 meV per Cr higher. An order that turns over less often, as with two layers up and two down, or unevenly, as with one spin in four, lies closer to parallel spins, at +15.2 meV per Cr with the full k-points, but isn't counted as the best other state. At least one more order whose period is longer than the shortest in its direction lies closer too, and isn't counted either. The list leaves out further states, from +35 up."]}}